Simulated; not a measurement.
{"formula": "Cr5FeIr6", "space_group": "Immm", "property": "plasma frequency and Fermi velocity", "method": {"name": "r²SCAN", "program": "The DFT code and BoltzTraP2 26.3.1", "known_error": "In our tests on 28 metals, its plasma frequencies missed the measured ones by 13% in the median and were mostly too high, most of all in the magnets Fe and FeSn, at 1.7 and 2.6 times the measured."}, "notes": ["BoltzTraP2 interpolated the bands from 5304 irreducible k-points. The sums over the Fermi surface are at 300 K, without spin–orbit coupling. The plasma frequency is Drude's, unscreened. All electrons are taken to have one mean free path λ, which isn't calculated. Correlations that make electrons heavier are left out.", "These are the figures of the magnetic order that is given, and can change much with that order.", "The remaining notes are on the crystal's structure and ground state.", "r²SCAN can give a metal moments that are too large, or that the real one lacks, and can choose the wrong order.", "r²SCAN's large moments on Cr made several metals' volumes over 5% too large in our tests."], "values": {"plasma_frequency_eV": 3.76, "rms_fermi_velocity_1e5_m_per_s": 2.82, "resistivity_times_mean_free_path_1e-16_ohm_m2": 10.8, "lowest_plasma_frequency_eV": 3.14, "highest_plasma_frequency_eV": 4.67, "resistivity_times_mean_free_path_along_best_axis_1e-16_ohm_m2": 7.24, "resistivity_times_mean_free_path_along_worst_axis_1e-16_ohm_m2": 15.1}, "structure": {"cell": {"a": 3.83, "b": 7.341, "c": 11.519}, "sites": [["Cr", "2a", 0, 0, 0], ["Cr", "4i", 0, 0, 0.3295], ["Cr", "4j", 0.5, 0, 0.1637], ["Fe", "2d", 0.5, 0, 0.5], ["Ir", "4h", 0, 0.2441, 0.5], ["Ir", "8l", 0, 0.2532, 0.1656]], "relaxed_in": "r²SCAN", "starting_structure": "a calculated one from the Alexandria database"}, "ground_state": {"method": "r²SCAN", "program": "dft", "energy_above_hull_meV_per_atom": 0, "magnetic_order": "antiferromagnetic"}, "notes_on_the_results": {"notes": ["The plasma frequency is 4.67 eV along a, 3.28 along c and 3.14 along b, with a root mean square of 3.76. On their own k-mesh, these sums have 0.92 states per eV and atom at the Fermi level.", "The resistivity times λ is 7.24 × 10⁻¹⁶ Ω m² along a, 13.7 along b and 15.1 along c, with a harmonic mean of 10.8."]}, "run_times": {"this_property": ["r²SCAN single point with band energies, 47 runs (24 atoms, 270 k-points, spin-polarised): from 51 s (bands at 50 k-points) to 4.1 min (bands at 250 k-points) on 16 vCPUs (AMD EPYC), summing to 86 min.", "BoltzTraP2, band interpolation and Boltzmann transport, 5 runs (24 atoms): from 5 s (40 bands, 50 irreducible k-points) to 38 s (42 bands, 1,998 irreducible k-points) on 4 vCPUs (AMD EPYC), summing to 66 s.", "BoltzTraP2, band interpolation and Boltzmann transport (24 atoms, 42 bands, 5,304 irreducible k-points): 4.3 min on 32 vCPUs (AMD EPYC).", "Together these used 25 vCPU-hours."]}}